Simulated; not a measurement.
{"formula": "FeRh2Zn", "space_group": "P4/mmm", "property": "optical response and colour of a metal", "method": {"name": "r²SCAN", "program": "dft", "known_error": "In our tests on 21 metals, its reflectance near 633 nm missed the measured one by 4 percentage points in the median, but by 19 to 28 in copper, TiN and AuAl₂, and in an earlier test by 38 in VN."}, "notes": ["The spectrum is that of independent particles, without local fields or spin–orbit coupling. The free electrons' damping isn't calculated, but taken as 0.1 eV. The transitions between bands are smeared by 0.1 eV, and their lifetimes, which would smooth peaks and dips, are left out.", "A reflectance is a flat surface's at normal incidence, and the colour is that of its mirror reflection in daylight. They and ε are means over polarisations. The film is free-standing and has that mean ε, and the sunlight is AM1.5G. The sphere is far smaller than the wavelength, and a value for a range is a mean over photon energy.", "These are the figures of the magnetic order that is given, and can change much with that order. The plasma energy and colour can be far off if the moments are false.", "The lowest plasmon is taken as the first energy at which ε₁ rises through zero with an ε₂ under 2, or under 5 if that zero is sharp.", "The remaining notes are on the crystal's structure and ground state.", "r²SCAN can give a metal moments that are too large, or that the real one lacks, and can choose the wrong order."], "values": {"unscreened_plasma_energy_of_free_electrons_eV": 5.14, "least_unscreened_plasma_energy_over_polarisations_eV": 4.29, "polarisation_of_plasmon_and_onset": "across c", "lowest_plasmon_eV": null, "interband_onset_eV": null, "reflectance_percent": {"450 nm": 61, "550 nm": 59, "633 nm": 54, "650 nm": 54}, "permittivity_at_633_nm": {"ε1": 7.3, "ε2": 26}, "interband_ε2": {"0.5 eV": 11, "0.75 eV": 10, "1 eV": 20, "1.25 eV": 26, "1.5 eV": 30, "2 eV": 26, "3 eV": 18, "5 eV": 6.1}, "colour_CIELAB": {"L*": 81, "a*": -3, "b*": -2, "C*": 4}, "sunlight_absorbed_by_an_opaque_piece_percent": 41, "daylight_through_a_10_nm_film_percent": 14, "width_of_hyperbolic_range_eV": 0.0, "absorption_of_a_small_sphere_in_water_um2_per_um3": {"400 to 700 nm": 10, "700 to 1350 nm": 4.4}, "mean_interband_ε2_from_800_to_2500_nm": 20}, "structure": {"cell": {"a": 2.993, "c": 5.946}, "sites": [["Fe", "1a", 0, 0, 0], ["Rh", "2h", 0.5, 0.5, 0.2459], ["Zn", "1b", 0, 0, 0.5]], "relaxed_in": "r²SCAN", "starting_structure": "a calculated one from the Open Quantum Materials Database"}, "ground_state": {"method": "r²SCAN", "program": "dft", "energy_above_hull_meV_per_atom": 0, "magnetic_order": "ferromagnetic"}, "notes_on_the_results": {"notes": ["The free electrons' plasma energy is 5.14 eV (5.5 across c and 4.3 along c). The plasmon is given for light polarised across c, where the crystal conducts best. That polarisation's ε₁ first rises through zero at 0.91 eV, but with an ε₂ of 19 that is too damped to count as a plasmon. That polarisation has no plasmon up to 24 eV. By axis, the lowest plasmons are: none under 8 eV (a zero at 0.91 eV is too damped) across c and 6.55 eV (a zero at 0.74 eV is too damped) along c.", "Up to 8 eV, the mean ε₂ of the transitions between bands has a local peak of 31 at 2.3 eV. For light polarised across c, the ε₂ of the transitions between bands is already over 1 at 0.3 eV, the lowest energy that is looked at, so no onset is given.", "At 633 nm, by axis, ε is 11 + 22i across c and −0.05 + 35i along c. Depending on the polarisation, it reflects 51% across c and 62% along c, a contrast of 11 points.", "The absorption of a small sphere of it in water has no strong, clear peak between 0.5 and 5 eV, but rises to 87 μm² per μm³ by 5 eV. The sphere's plasmon needs ε₁ near −3.5 and a small ε₂.", "From 1.96 eV to 2.40 eV, ε₁ is negative for one polarisation and positive for another, and that is the widest of several such stretches. But to count as hyperbolic it has to be larger in size than ε₂ in both, and no such range is 0.05 eV wide. Within that stretch it comes nearest at 2.30 eV, where ε is 6.0 + 34i across c and −4.2 + 26i along c."]}, "run_times": {"this_property": ["r²SCAN single point with independent-particle optics (4 atoms, 3,872 k-points, 968-point k-mesh for the optics, 67 bands, k·p interpolation between the k-points, spin-polarised): 98 s on 4 vCPUs (AMD EPYC)."]}}